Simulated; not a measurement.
{"formula": "Hg2(AsO4)F", "space_group": "C2/c", "property": "point defect", "of": {"defect": "As vacancy"}, "method": {"name": "r²SCAN supercell at one k-point, searched from several starting structures in PBEsol, corrected for its size, and set against HSE06's band edges", "program": "VASP 6.6.1, with our DFT code for the band edges and the permittivity, and pydefect 0.10.1 for the correction"}, "notes": ["Charges from +3 to −5 were calculated, in a supercell of 96 atoms whose images lie 11.8 Å apart. There, at one mean-value k-point, away from Γ, VASP relaxed 75 defect structures with PBEsol, and then, with r²SCAN, the best at each charge that the defect held. A relaxation stops, often at its first step in the second functional, once it is predicted to gain under 4 meV more in the first or 8 meV in the second, and that gain is counted. One that runs out of steps may have up to 50 meV left. The size correction (after Kumagai and Oba) uses a static permittivity of 10.7 to 15.9 by axis.", "The remaining notes are on the crystal's structure and ground state.", "The gap in r²SCAN is typically 20 to 30% too narrow, by our tests."], "caution": "Some of these results are doubtful; see the notes after them.", "values": {"host_band_gap_eV": 2.21, "stable_charges": [3, 2, 0, -1, -2], "further_charges_may_be_stable": true, "transition_levels": [{"charges": "+3/+2", "above_valence_band_eV": 0.29, "below_conduction_band_eV": 1.91}, {"charges": "+2/0", "above_valence_band_eV": 1.54, "below_conduction_band_eV": 0.66}, {"charges": "0/-1", "above_valence_band_eV": 1.82, "below_conduction_band_eV": 0.39}, {"charges": "-1/-2", "above_valence_band_eV": 2.18, "below_conduction_band_eV": 0.03}], "formation_energy_with_fermi_level_at_valence_band_top_eV": {"+3": 1.3, "+2": 1.59, "+1": 3.14, "0": 4.68, "-1": 6.5, "-2": 8.68, "-3": 11.34}, "formation_energy_with_fermi_level_in_mid_gap_eV": 3.8, "growth_for_these_energies": {"chemical_potentials_from_elements_at_0_K_eV": {"As": -3.12}, "in_equilibrium_with": ["solid Hg₃(AsO₄)₂ from the Materials Project", "solid HgF from the Materials Project", "solid HgAs₂O₆ from the Materials Project"]}, "unpaired_electrons": {"+3": 0, "+2": 1, "0": 1, "-1": 0, "-2": 1}, "capture_of_a_carrier": {"charge_before": 0, "captures": "hole", "zero_phonon_line_eV": 1.54, "relaxation_energy_eV": null, "mean_phonon_energy_meV": null, "huang_rhys_factor": null, "classical_barrier_to_nonradiative_capture_eV": null, "emission_peak_if_radiative_eV": null, "emission_width_at_300_K_eV": null}}, "structure": {"cell": {"a": 14.915, "b": 6.748, "c": 11.815, "beta": 124.04}, "sites": [["Hg", "8f", 0.0527, 0.2473, 0.4868], ["Hg", "8f", 0.1518, 0.3871, 0.8414], ["As", "8f", 0.1777, 0.1076, 0.3053], ["O", "8f", 0.0852, 0.0593, 0.1381], ["O", "8f", 0.1358, 0.2995, 0.3575], ["O", "8f", 0.1878, 0.0847, 0.904], ["O", "8f", 0.2034, 0.3414, 0.6752], ["F", "8f", 0.0124, 0.4147, 0.8913]], "relaxed_in": "r²SCAN", "starting_structure": "a guess, made by putting other elements into another crystal's structure, and relaxing or resizing it with learned potentials"}, "ground_state": {"method": "r²SCAN", "program": "our DFT code", "energy_above_hull_meV_per_atom": 0, "magnetic_order": "none"}, "notes_on_the_results": {"notes": ["Aligned by the mean electrostatic potential, HSE06's valence-band top lies 0.70 eV below r²SCAN's, and its conduction-band bottom 0.39 eV above r²SCAN's, whose gap is 1.11 eV with the supercell's settings. These values leave out spin–orbit coupling, which narrows the ground state's gap by 0.05 eV. Unless it is said below, a deep level stays put while those edges move, so its depth changes by that edge's shift.", "The level (+2/0) takes more than one electron at once, but there the charge +1 lies 0.00 eV higher, so near that a negative U isn't shown.", "At a charge of −2, with one unpaired electron and 91% of the atoms' spin on two O, one Hg atom nearby moves 2.3 Å towards the site, and then has 2 O at 2.03 to 2.08 Å, while one other Hg atom moves 1.6 Å towards the site, and two O have formed a bond of 1.29 Å. At a charge of −1, one O atom nearby moves 2.1 Å, into the empty site, and then has 2 O at 1.37 to 1.45 Å. At a charge of 0, with one unpaired electron and 68% of the atoms' spin on two O, one O atom nearby moves 1.9 Å, into the empty site, and then has 2 O at 1.34 Å. At a charge of +2, with one unpaired electron and 93% of the atoms' spin on four O, one O atom nearby moves 1.9 Å, into the empty site, and then has 1 O at 1.27 Å, while one other O atom moves 1.6 Å, and 4 atoms have between them formed 2 O–O bonds of 1.26 Å. At a charge of +3, one O atom nearby moves 1.7 Å, into the empty site, and then has 1 O at 1.23 Å, while one other O atom moves 1.6 Å, and 4 atoms have between them formed 2 O–O bonds of 1.24 Å.", "At a charge of +1 it or the atoms near it can rearrange, but the best such structure that was found misses being stable by 0.00 eV where it comes nearest: one O atom nearby moves 1.8 Å, into the empty site, and then has 1 O at 1.33 Å, while 2 other O atoms move 0.9 to 1.6 Å, and 4 atoms have between them formed 2 O–O bonds of 1.33 Å.", "By these energies the crystal can't form from F₂ and O₂ at 1000 K and 1 bar (−1.09 eV for F and −1.10 eV for O), so the growth that needs the least of those gases is taken, whether or not it is the best.", "At a charge of 0 the defect can capture a hole from the valence-band top, which frees 1.54 eV. The energy that the atoms then give to phonons is uncertain, since before they move the captured carrier may lie partly in a band, so it isn't given, and nor is what follows from it. Any error in HSE06's gap passes into these energies. This capture is at the level (+1/0), 1.54 eV above the valence-band top and 0.67 eV below the conduction-band bottom. That isn't among the levels above, since the state at a charge of +1 misses being stable by 0.00 eV where it comes nearest. In that state, one O atom nearby moves 1.8 Å, into the empty site, and then has 1 O at 1.33 Å, while 2 other O atoms move 0.9 to 1.6 Å, and 4 atoms have between them formed 2 O–O bonds of 1.33 Å.", "At a charge of −3 or above, the vacancy's holes can bond the anions around it in many ways. So further starting structures brought those anions together, or moved one towards the empty site. The most promising new structures, if any, were also relaxed in r²SCAN, and count where it finds them clearly lower. A still lower one isn't ruled out. That near the valence-band top, and at so high a charge, (+3/+2) may not lie in the gap at all, given the error of the correction for the cell's size. That near the conduction-band bottom, and at so high a charge, (−1/−2) may not lie in the gap at all, given the error of the correction for the cell's size.", "With the Fermi level at the valence-band top, the formation energy is 14.23 eV at a charge of −4 and 16.70 eV at −5. By these runs those charges are never stable, and in a larger cell the defect may not keep them.", "At a charge of −3, where it isn't stable, the last carriers may be the band's own, which only so small a cell holds near the defect. The level (+3/+2) lies inside r²SCAN's own valence band, and would leave the gap if it moved with that edge to HSE06's. The level (0/−1) lies inside r²SCAN's own conduction band, and would leave the gap if it moved with that edge to HSE06's. The level (−1/−2) lies inside r²SCAN's own conduction band, and would leave the gap if it moved with that edge to HSE06's. Only the nearest neighbours are listed, so longer bonds may be left out."], "on_the_method": {"known_error": "This sort of defect wasn't checked systematically, but donors' levels deeper than 0.1 eV were 0.4 eV from measured ones on average, and anion vacancies' 0.6 eV; formation energies were 0.5 eV off for Schottky and Frenkel pairs, nearly all in halides, and a like calculation of neutral oxygen vacancies was 0.8 eV off."}}, "run_times": {"this_property": ["Our DFT code, r²SCAN single point (32 atoms, 24 k-points): 27 s on 4 vCPUs (Intel Xeon).", "Our DFT code, r²SCAN single point (32 atoms, 72 k-points): 18 s on 16 vCPUs (Intel Xeon).", "Our DFT code, HSE06 single point with band energies (32 atoms, 45 k-points, bands at 1 k-point): 8.7 min on 32 vCPUs (Intel Xeon).", "Our DFT code, r²SCAN single point with band energies (32 atoms, 45 k-points, bands at 4 k-points): 13 s on 16 vCPUs (AMD EPYC).", "Our DFT code, r²SCAN DFPT Γ-point phonons, permittivity and Born charges with their ground state (32 atoms, 60 k-points, further k-points of its own for the field's response): 14 min on 16 vCPUs (Intel Xeon).", "pydefect, finite-size charge corrections, 96 runs: 2 to 4 s each on 4 vCPUs, summing to 4.1 min.", "Its runs, timed or not, include those on the perfect crystal, and any on an element, but not those behind its hull of competing phases."]}}